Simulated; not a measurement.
{"formula": "CrTiTaO6", "space_group": "P-31c", "property": "refractive index and optical absorption", "method": {"name": "r²SCAN+U by independent particles, moved to HSE06's gap, without excitons, local fields, phonons or spin–orbit coupling", "program": "dft", "known_error": "We have no test on magnets, and in our tests on 54 other crystals with direct gaps over 1.2 eV, it missed the refractive index measured below the gap by 3% on average."}, "notes": ["In a magnet one shift for all transitions is crude, and those within an ion's own shell, which colour many such crystals, are missing.", "The onsets share the error of HSE06's gap. In our tests on 44 magnetic insulators of 3d metals, HSE06 missed the measured gap, mostly an edge of absorption, by 0.7 eV on average, and was usually too wide.", "Coordinates of k are in the reciprocal axes of the conventional cell.", "The remaining notes are on the crystal's structure and ground state.", "In our tests on oxides, the gap in r²SCAN with a U missed measured ones by 0.5 eV on average, and was about as often too wide as too narrow.", "r²SCAN+U can choose the wrong magnetic order, or give one to a crystal that really has none."], "values": {"refractive_index_at_long_wavelengths": 2.31, "electronic_permittivity": 5.35, "refractive_index_at_589_nm": 2.4, "refractive_index_at_589_nm_by_polarisation": {"across c": 2.46, "along c": 2.29}, "birefringence_at_long_wavelengths": 0.159, "birefringence_at_589_nm": 0.174, "abbe_number": 19, "onset_of_direct_absorption_at_1_per_μm_eV": 3.55, "onset_above_band_gap_eV": 0.07, "onset_of_direct_absorption_at_10_per_μm_eV": 3.86, "direct_absorption_at_589_nm_per_μm": 0, "efficiency_of_an_ideal_solar_cell_0.5_μm_thick_by_direct_absorption_percent": 1.0}, "structure": {"cell": {"a": 5.049, "c": 8.636}, "sites": [["Cr", "2b", 0, 0, 0], ["Ti", "2c", "1/3", "2/3", 0.25], ["Ta", "2d", "2/3", "1/3", 0.25], ["O", "12i", 0.0028, 0.3386, 0.1291]], "relaxed_in": "r²SCAN+U (U = 1 eV on Cr and 1.4 eV on Ti)", "starting_structure": "a calculated one from the Alexandria database"}, "ground_state": {"method": "r²SCAN+U", "program": "dft", "energy_above_hull_meV_per_atom": 106, "magnetic_order": "antiferromagnetic"}, "notes_on_the_results": {"notes": ["Every transition is moved up by 1.19 eV, which makes the least direct gap 3.53 eV, as in HSE06. The band gap in HSE06 is 3.48 eV, and without phonons nothing is absorbed between the two.", "The transition across r²SCAN+U's least direct gap, at a point near k = (0.32, −0.16, 0.3), is weak: its Kane energy 2|p|²/m is 0.11 eV, as a mean over polarisations (0.16 across c and 0.00 along c). The first transition at that point whose mean Kane energy is 1 eV or more lies 2.48 eV higher.", "Some polarisation reaches 1 per μm at 3.54 eV, and at 3.67 eV all of them do, a spread of 0.14 eV. By axis, it is first reached at 3.54 eV across c and 3.67 eV along c.", "Up to 11 eV, the mean ε₂, smoothed by 0.1 eV, has peaks of 6.8 at 6.1 eV and 6.4 at 7.4 eV.", "The remaining notes are on the crystal's structure and ground state.", "Another structure of this formula, one from the Materials Project in space group P4_2nm, lies 106 meV per atom below the crystal."]}, "run_times": {"this_property": ["HSE06 single point with band energies (18 atoms, 48 k-points, bands at 5 k-points, spin-polarised): 59 s on 16 vCPUs (AMD EPYC).", "r²SCAN+U single point with independent-particle optics (18 atoms, 320 k-points, 151 bands, k·p interpolation between the k-points, spin-polarised): 56 s on 16 vCPUs (AMD EPYC).", "r²SCAN+U single point with independent-particle optics (18 atoms, 320 k-points, 1 k-point for the optics, 55 empty bands, spin-polarised): 27 s on 16 vCPUs (AMD EPYC).", "Together these used 38 vCPU-minutes."]}}